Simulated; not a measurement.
{"formula": "LaZrCu10", "space_group": "Pmmm", "property": "Bader charges", "method": {"name": "r²SCAN, with Bader's analysis of the density", "program": "our DFT code", "known_error": "In our tests on over 100 crystals, our DFT code's and VASP's mean charges of an element differed by 0.01 e in the median, and by about 0.3 e at most, in perchlorates, where our DFT code's match a calculation with all the electrons."}, "notes": ["Sites are numbered by element in the order of the structure's list, and are given only where an element's atoms differ by 0.05 e or more.", "A Bader charge is not an oxidation state: in a salt it's usually smaller, and in an alloy it also counts how the atoms share the space.", "Our own script averages the atoms' charges, and gives any maximum of the density on a bond between two like atoms of a non-metal or metalloid to those atoms.", "Electrons between the atoms, as in an electride, count as an atom's unless the density has a maximum there."], "structure": {"cell": {"a": 4.053, "b": 4.976, "c": 8.663}, "sites": [["La", "1a", 0, 0, 0], ["Zr", "1g", 0, 0.5, 0.5], ["Cu", "1d", 0.5, 0, 0.5], ["Cu", "1f", 0.5, 0.5, 0], ["Cu", "2q", 0, 0, 0.3434], ["Cu", "2r", 0, 0.5, 0.1809], ["Cu", "4v", 0.5, 0.2571, 0.2629]], "relaxed_in": "r²SCAN", "starting_structure": "a calculated one from the Alexandria database"}, "values": {"mean_charges_e": {"La": 1.46, "Zr": 1.67, "Cu": -0.31}, "charges_of_unlike_sites_e": {"Cu1": -0.26, "Cu2": -0.32, "Cu3": -0.35, "Cu4": -0.36, "Cu5": -0.28}, "mean_basin_volumes_Å3": {"La": 20.8, "Zr": 15.3, "Cu": 13.9}}, "ground_state": {"method": "r²SCAN", "program": "our DFT code", "energy_above_hull_meV_per_atom": 44, "magnetic_order": "none"}, "run_times": {"this_property": ["Our DFT code, r²SCAN single point with Bader charges (12 atoms, 504 k-points): 99 s on 4 vCPUs (Intel Xeon)."]}}